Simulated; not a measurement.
{"formula": "Na3LaU2Te6", "space_group": "C2/m", "property": "altermagnetism and spin splitting", "method": {"name": "r²SCAN+rVV10", "program": "dft", "known_error": "Its classing of a given order agreed with a second analysis for all 137 antiferromagnets in our tests, so it is as sure as the calculated order and structure."}, "notes": ["The values leave out spin–orbit coupling.", "The remaining notes are on the crystal's structure and ground state.", "A partly filled 5f shell has several states in r²SCAN, and a calculation can end in one that is up to 0.1 eV per atom above the lowest, with another gap and another ranking of the magnetic orders.", "The moments on uranium are the spins alone, without the orbital moment, which opposes the spin and is usually as large or larger. The real moments on uranium, and their order, may be quite different, or they may vanish.", "The ground state's band edges weren't searched for again with spin–orbit coupling, so its gap with that may be too wide. The ground state's two gaps alone don't show whether spin–orbit coupling has inverted the bands.", "With moments on an open 5f shell, the gap in r²SCAN+rVV10 was typically one to two thirds of HSE06's in our tests, both without spin–orbit coupling, which may narrow them.", "With spin–orbit coupling a gap in r²SCAN+rVV10 is usually too narrow, unless the bands are inverted, so it needn't be nearer the real one than the gap without.", "r²SCAN+rVV10 can choose the wrong magnetic order, or give one to a crystal that really has none."], "structure": {"cell": {"a": 7.889, "b": 13.665, "c": 7.876, "beta": 109.52}, "sites": [["Na", "2a", 0, 0, 0], ["Na", "4g", 0, 0.3346, 0], ["La", "2d", 0, 0.5, 0.5], ["U", "4h", 0, 0.1669, 0.5], ["Te", "4i", 0.2438, 0, 0.7443], ["Te", "8j", 0.2497, 0.1687, 0.2557]], "relaxed_in": "r²SCAN+rVV10", "starting_structure": "a calculated one from the Alexandria database"}, "values": {"is_altermagnet": false, "largest_spin_moment_within_a_sphere_μB": 2.78}, "ground_state": {"method": "r²SCAN+rVV10", "program": "dft", "energy_above_hull_meV_per_atom": 0, "magnetic_order": "antiferromagnetic"}, "notes_on_the_results": {"notes": ["In the calculated order, spins are opposed in 1/3 of the U–U pairs at 4.56 Å. The real crystal's pattern can be another.", "It isn't an altermagnet, since a translation takes one spin's atoms to the other's, which makes the two spins' bands the same at every k-point. None of the orders that were searched is one."]}}